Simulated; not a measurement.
{"formula": "Zn2MnPd2O8", "space_group": "C2/m", "property": "orbital make-up of the electronic states", "method": {"name": "r²SCAN, with Löwdin's projections of the states", "program": "our DFT code", "known_error": "In our tests on 61 crystals, our DFT code and VASP agreed within 0.05 eV on a centre and 1 point on a share nine times in ten, but another choice of orbitals often changes a share by 10 to 60% of itself, and typically moves a centre by 0.1 eV, or by 0.3 for an early metal's d and 0.7 for a metal's p."}, "notes": ["Our DFT code projects the states on free atoms' orbitals, made orthogonal by Löwdin's method, and our own script averages over energy, so counts and shares are approximate.", "A shell's centre is the mean energy of the middle 80% of its filled states, over all its element's atoms, and its marks are the means around their 10% and 90% points. Its count includes its share of the bonds, so a formally empty shell has one too.", "What a shell has below the lowest energy that is counted, as in the 2s bands of N, O and F, is left out, so its count can be short.", "In our tests against measurement (in arXiv:1505.05245 and arXiv:2007.11150), r²SCAN put the d states of Zn and Cd 1.6 to 3.2 eV too high.", "Energies are from the valence-band top, and states are counted down to −12 eV, or −17 for Zn 3d. A shell may have gaps between its marks, so its centre is a mean and needn't be a level. Weight in a distant band can pull a mark far out, and the centre too.", "The shares of the highest filled and the lowest empty state are means over any states that are degenerate with them. Those within 0.3 eV can differ, since a flatter band nearby can outweigh that state.", "The rest of the states lies in shells that aren't named, such as most elements' outer s, or in no orbital, as between the atoms. Most metals' empty p shells aren't projected on, so their neighbours' counts and shares take in part of that weight.", "The remaining notes are on the crystal's structure and ground state.", "r²SCAN can choose the wrong magnetic order, or give one to a crystal that really has none."], "caution": "The crystal's structure or ground state is in some doubt; see the notes after the results.", "structure": {"cell": {"a": 9.649, "b": 5.927, "c": 5.028, "beta": 100.17}, "sites": [["Zn", "4i", 0.2981, 0, 0.9238], ["Mn", "2a", 0, 0, 0], ["Pd", "4h", 0, 0.2504, 0.5], ["O", "4i", 0.105, 0, 0.3533], ["O", "4i", 0.3886, 0, 0.6099], ["O", "8j", 0.1176, 0.2223, 0.8734]], "relaxed_in": "r²SCAN", "starting_structure": "a calculated one, made by putting other elements into a structure from the Materials Project or the Crystallography Open Database and relaxing it with the learned potential PET-OMat"}, "values": {"filled_shells": {"Zn 3d": {"electrons_per_atom": 9.9, "centre_eV": -4.93, "lower_mark_eV": -6.1, "upper_mark_eV": -3.1}, "Mn 3d": {"electrons_per_atom": 4.8, "centre_eV": -3.74, "lower_mark_eV": -6.4, "upper_mark_eV": -1.4}, "Pd 4d": {"electrons_per_atom": 7.8, "centre_eV": -4.0, "lower_mark_eV": -6.7, "upper_mark_eV": -1.0}, "O 2p": {"electrons_per_atom": 5.0, "centre_eV": -3.54, "lower_mark_eV": -6.5, "upper_mark_eV": -0.8}}, "shares_within_0.3_eV_of_the_valence_band_top_percent": {"O 2p": 67, "Pd 4d": 25, "Zn 3d": 4, "Mn 3d": 1, "the rest": 3}, "shares_within_0.3_eV_of_the_conduction_band_bottom_percent": {"Pd 4d": 38, "O 2p": 37, "Mn 3d": 15, "the rest": 10}, "shares_of_the_highest_filled_state_percent": {"O 2p": 65, "Pd 4d": 30, "Zn 3d": 2, "the rest": 3}, "shares_of_the_lowest_empty_state_percent": {"Pd 4d": 44, "O 2p": 39, "Mn 3d": 3, "the rest": 14}}, "ground_state": {"method": "r²SCAN", "program": "our DFT code", "energy_above_hull_meV_per_atom": 39, "magnetic_order": "antiferromagnetic"}, "notes_on_the_results": {"notes": ["The remaining notes are on the crystal's structure and ground state.", "Without a U, the gap in r²SCAN of a compound with moments on an open d shell can be several times too narrow."]}, "run_times": {"this_property": ["Our DFT code, r²SCAN single point with density of states (26 atoms, 75 k-points, 660-point k-mesh for the density of states, spin-polarised): 3.0 min on 16 vCPUs (AMD EPYC)."]}}